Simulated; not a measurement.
{"formula": "EuO", "space_group": "Fm-3m", "property": "the elastic constants, and the bulk, shear and Young's moduli", "method": {"name": "small strains, starting from the crystal as relaxed in PBE+D3", "program": "our DFT code", "run_in": "PBE+D3", "as_run": ["Our DFT code strained the relaxed crystal, in PBE+D3."], "in_general": "The cell is strained slightly along each independent direction, its atoms are relaxed, and the elastic constants are read from the stresses, in the ground state's own method and magnetic order. The moduli are Hill's means for a dense polycrystal at 0 K. They say how a perfect crystal gives at first, and nothing of when it yields or breaks. Our DFT code, VASP or ABINIT gives the forces and stresses, and our own scripts fit the constants to them. Outside our DFT code they also relax the atoms, and they correct VASP's stress for its cutoff.", "caveats": ["The ground state's runs didn't search the filling of the open d or f shell, so a state of lower energy, perhaps with a gap, may have been missed."]}, "notes": ["Our DFT code strained the relaxed crystal, in PBE+D3."], "structure": {"cell": {"a": 5.012}, "sites": [["Eu", "4a", 0, 0, 0], ["O", "4b", 0.5, 0.5, 0.5]], "relaxed_in": "PBE+D3", "starting_structure": "a measured one from the Crystallography Open Database"}, "values": {"bulk_modulus_in_GPa": 104, "shear_modulus_in_GPa": 67, "Young's_modulus_in_GPa": 166}, "notes_on_the_results": {"notes": ["Elastic constants in GPa (atoms relaxed under strains of about 2%): C₁₁ = 222, C₁₂ = 45.0, C₄₄ = 55.9.", "A polycrystal, by Hill's mean: bulk modulus 104 GPa, shear modulus 67.2 GPa, Young's modulus 166 GPa, Poisson's ratio 0.23."]}, "run_times": {"this_calculation": ["Our DFT code, PBE+D3 relaxation in a fixed cell for the elastic constants, 2 runs (2 atoms, 23×23×23 k-mesh, spin-polarised, 1 step): 14 to 16 s each on 16 vCPUs (Intel Xeon).", "Our DFT code, PBE+D3 relaxation in a fixed cell for the elastic constants (2 atoms, 23×23×23 k-mesh, spin-polarised, 1 step): 15 s on 4 vCPUs (Intel Xeon).", "Together these used 9.0 vCPU-minutes."]}}